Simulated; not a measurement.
{"formula": "Cs3Sb2Br9", "space_group": "P-3m1", "property": "relaxed structure and ground state", "method": {"name": "vdW-DF-cx", "program": "VASP 6.6.1", "in_general": "The crystal is relaxed with density functional theory in VASP, a plane-wave PAW code, using vdW-DF-cx, a nonlocal van der Waals functional, with spin. DFT starts from a learned potential's guess (PET-MAD or PET-OMat) where that lies near the starting structure, and from the starting structure too where the guess goes far. A few collinear magnetic orders are tried wherever a moment survives, and the relaxation keeps the starting symmetry unless such an order lowers it. All this is at 0 K, for perfectly ordered crystals, without zero-point energy, spin–orbit coupling or a Hubbard U. VASP gives the energies, forces and stresses, and our own optimiser moves the atoms and the cell, with the stress corrected for the finite cutoff."}, "values": {"volume_Å3_per_atom": 36.84, "density_g_per_cm3": 4.38, "formation_energy_eV_per_atom": -1.228, "band_gap_eV": 1.81, "least_direct_gap_eV": 1.81, "magnetic_order": "none"}, "structure": {"cell": {"a": 7.845, "c": 9.678}, "sites": [["Cs", "1a", 0, 0, 0], ["Cs", "2d", "1/3", "2/3", 0.331], ["Sb", "2d", "1/3", "2/3", 0.8099], ["Br", "3e", 0.5, 0, 0], ["Br", "6i", 0.1673, 0.8327, 0.6607]], "relaxed_in": "vdW-DF-cx", "starting_structure": "a measured one from the Crystallography Open Database", "before_relaxation": {"space_group": "P-3m1", "cell": {"a": 7.93, "c": 9.716}, "sites": [["Cs", "1a", 0, 0, 0], ["Cs", "2d", "1/3", "2/3", 0.315], ["Sb", "2d", "1/3", "2/3", 0.82], ["Br", "3e", 0.5, 0, 0], ["Br", "6i", 0.163, 0.837, 0.655]]}}, "measured": ["Measured at an unlisted temperature: a = 7.930 Å and c = 9.716 Å (Izvestiya Akademii Nauk SSSR, Neorganicheskie Materialy 29, 410, 1993; COD 1537138). The relaxed volume is 2.5% smaller. In the measured cell, the relaxed fractional coordinates put every atom within 0.16 Å of its measured place."], "notes_on_the_results": {"notes": ["Relaxed Cs₃Sb₂Br₉: space group P-3m1, 14 atoms in the primitive cell, 36.84 Å³ per atom, 4.38 g/cm³", "Neighbours: Cs1 has 12 Br (6 at 3.92 and 6 at 3.99 Å) [CsBr₁₂ cuboctahedron]. Cs2 has 12 Br (3 at 3.91 and 9 at 3.92 Å) [CsBr₁₂ cuboctahedron]. Sb has 6 Br (3 at 2.68 and 3 at 2.92 Å) [SbBr₆ octahedron, angles 84 to 94°]. Br1 has 2 Sb at 2.92 Å (180° apart) and 4 Cs at 3.92 Å. Br2 has 1 Sb at 2.68 Å and 4 Cs (1 at 3.91, 2 at 3.92 and 1 at 3.99 Å).", "DFT ends in this structure both from the starting structure and from a learned potential's guess.", "Formation energy: −1.228 eV per atom, from bcc Cs (space group Im-3m), rhombohedral Sb (space group R-3m) and solid Br₂ (space group Cmce).", "Magnetism: no moments survive from a start with parallel spins.", "Band gap (vdW-DF-cx): 1.81 eV, direct, at Γ."]}, "run_times": {"this_calculation": ["VASP, vdW-DF-cx single point, 2 runs (14 atoms, 18 k-points, spin-polarised, light settings): 2.7 min each on 16 vCPUs (AMD EPYC).", "The learned potential PET-OMat, finite-difference Hessian to precondition DFT's relaxation, 3 runs (14 atoms): 9 to 13 s each on 4 vCPUs (AMD EPYC), summing to 32 s.", "VASP, vdW-DF-cx relaxation, 3 runs (14 atoms): from 3.9 min (36 k-points, 3 steps) to 7.6 min (18 k-points, 4 steps) on 16 vCPUs, summing to 17 min.", "VASP, vdW-DF-cx single point with band energies (14 atoms, 18 k-points, bands at 71 k-points): 5.3 min on 16 vCPUs (AMD EPYC).", "Together these used 7.4 vCPU-hours."]}}